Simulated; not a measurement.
{"series": "XPS lines: Interstitials at interface 2, in a stack of amorphous HfO₂ and amorphous SiO₂ between TiN(001) electrodes with 1.7 more O per nm², by the element", "what_changes": "the element. The atom with the hole differs too, as each member says", "about": "These values are gathered from the members' own records, and the series may have further members that aren't given here. A pair of members is compared in the methods that have both. The methods disagree on it if two put it in opposite orders, each by more than any stated margin, and it's otherwise too close to tell if one is within that margin. Signs are counted likewise. A percentage is null where the mean size is within the margin. Agreement between methods doesn't show that they're right.", "quantities": [{"quantity": "the change that the defect makes in an atom's Si 2p binding energy, in eV", "methods_and_checks": ["XPS binding energies by ΔSCF in VASP 6.6.1, with plane waves to 420 eV and PAW potentials, in the meta-GGA r²SCAN, the meta-GGA LAK and the GGA PBEsol, each self-consistent. A binding energy is the total energy with one core electron taken from one atom, less the ground state's, with the atoms held. The valence electrons relax about the hole. The hole is spherical and has no spin, and the other core electrons are frozen, so there are no multiplets, spin–orbit splittings, satellites or widths. The structures were relaxed beforehand in our DFT code's r²SCAN. The runs have the one k-point (¼, ¼, 0), 0.2 eV of Gaussian smearing and no spin. The electron goes to the Fermi level, so the cell stays neutral. The hole's periodic images are removed by this study's own model of a Gaussian charge between grounded plates, with the oxide's calculated optical permittivity. The metal's electrons screen the hole, partly on its own atom, whose gain is counted in the bands within about 1 eV of the Fermi level. Holes are made only in the metal and within about 5.5 Å of it, since in so small a cell a further one and its images can pull the oxide's conduction band down to the Fermi level. The defect has the lowest form that a search found near its site, from starts that were built by rule or proposed by learned potentials. It's named as it was built, and its bonds show what it became. Only a few of the added and near atoms have a hole. Most near ones were picked for a bond to an added atom or for the largest change of their potential in our DFT code, so they aren't typical. The Fermi level sets its charge. Its own images are removed by that model too, with the static permittivity and a charge that is fitted to the far atoms' levels. Each binding energy is calculated as a difference from the same line in a gas, and put on an absolute scale by the measured Si 2p at 107.3 eV in SiH₄ (as given in Ozaki, arXiv:1607.05544, 2016). A shift uses no measured value. Against measurements, this study's HSE06 values (r²SCAN's at metals) were off on average by 0.32 eV (28.4%) in 55 shifts of atoms at interfaces or defects (with the right sign in 50 of the 51 of 0.3 eV or more), 0.33 eV (12.1%) in 16 shifts between layers (with the right sign in 16 of the 16 of 0.3 eV or more) and 0.42 eV (42% of a typical shift of 1 eV) in 38 lines counted from another element's or from a metal's Fermi level. Our marks are 25% with nine right signs in ten for each of the first two groups, and 0.5 eV for the third. By those, the first misses. Without GeO₂'s values, whose miss led us to change Ge's PAW file, the first group was 0.29 eV (26.6%) off, and the first misses. 49 more measured values have no calculated one. A measured peak's assignment to a bonding is itself often inferred, and some were measured on another shell, as Ga's and Ge's 3d. Of the shifts in the first two groups, Si's 36 were 0.20 eV (10.8%) off. As a test of the frozen core, HSE06's shifts between gas molecules were set against all-electron ΔSCF in PySCF: Si 2p was, on average over 5 shifts, 0.26 eV (12%) too large. Each value is one atom's, in one small model, and atoms of one bonding differ by a few tenths of an eV in a glass. The core is frozen but for the hole."], "members": [{"member": "interstitial H, 2.3 Å into the amorphous SiO₂ from the electrode's outer plane at interface 2: Si253, 2.3 Å from the defect's centre, with bonds to four O", "r²SCAN": 0.9, "LAK": 0.93, "PBEsol": 0.84}, {"member": "interstitial O, 2.0 Å into the amorphous SiO₂ from the electrode's outer plane at interface 2: Si281, bonded to the added O, with bonds to five O", "r²SCAN": -1.04, "LAK": -1.07, "PBEsol": -0.97}], "agreement": {"margin": 0.1, "all methods": {"on_each_member's_sign": {"agree": 2, "disagree": 0}, "on_each_pair's_order": {"agree": 1, "disagree": 0}}, "LAK against r²SCAN": {"on_each_member's_sign": {"agree": 2, "disagree": 0}, "on_each_pair's_order": {"agree": 1, "disagree": 0}, "mean_difference": 0.0, "mean_absolute_difference_as_percent_of_the_mean_size": 3.1, "mean_absolute_difference_in_changes_between_members_as_percent_of_their_mean_size": 3.1}, "PBEsol against r²SCAN": {"on_each_member's_sign": {"agree": 2, "disagree": 0}, "on_each_pair's_order": {"agree": 1, "disagree": 0}, "mean_difference": 0.005, "mean_absolute_difference_as_percent_of_the_mean_size": 6.7, "mean_absolute_difference_in_changes_between_members_as_percent_of_their_mean_size": 6.7}}}]}